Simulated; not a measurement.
{"formula": "SrCe4S8", "space_group": "C2/m", "property": "magnetic ground state among collinear orders", "method": {"name": "r²SCAN+rVV10", "program": "dft", "known_error": "On compounds of Ce, Yb and the actinides in our tests, it told rightly whether a magnet has a net moment or is an antiferromagnet in 29 of 41, and gave moments to 30 of 43 that have no magnetic order. Its competing phases and elements may have used any of our builds. Put on one zero, their energies agreed within 0.13 meV per atom in nine of ten, but about one magnetic run in fifty ended in another state."}, "notes": ["The moments are spins alone, and a site's is that within a sphere whose radius is about 0.4 of its atom's shortest bond.", "A label such as Ce1 counts that element's sites, in the structure's order.", "r²SCAN leaves the 4f electron of trivalent Ce at the Fermi level, which can make an insulator a metal. A partly filled 4f shell has several states in r²SCAN, and a calculation can end in one that is up to 0.1 eV per atom above the lowest.", "r²SCAN+rVV10 can give a metal moments that are too large, or that the real one lacks, and can choose the wrong order.", "The moment on Ce is the spin alone, without the orbital moment, which opposes the spin and is usually larger."], "caution": "Some of these results are doubtful; see the notes after them.", "values": {"magnetic_order": "antiferromagnetic", "kind_of_order_is_decided_in_this_method": false, "net_moment_μB_per_formula_unit": 0.0, "site_moments_μB": {"Ce1": [0.56, -0.56], "Ce2": [0.55, -0.55], "S1": [0.03, -0.03]}}, "structure": {"cell": {"a": 13.544, "b": 8.284, "c": 9.673, "beta": 132.51}, "sites": [["Sr", "2a", 0, 0, 0], ["Ce", "4h", 0, 0.2549, 0.5], ["Ce", "4i", 0.2832, 0, 0.0017], ["S", "4i", 0.0041, 0, 0.6932], ["S", "4i", 0.4645, 0, 0.6563], ["S", "8j", 0.2298, 0.2239, 0.168]], "relaxed_in": "r²SCAN+rVV10", "starting_structure": "a calculated one from the Alexandria database"}, "ground_state": {"method": "r²SCAN+rVV10", "program": "dft", "energy_above_hull_meV_per_atom": 146}, "notes_on_the_results": {"notes": ["By their coarse meshes of k-points, the list's energies can be several meV off.", "The magnetic order is undecided, since the lowest states are too close to rank with confidence. One of them has a net moment of 1.0 μB per formula unit, and the values are for another. Spins are opposed in all of the Ce1–Ce1 pairs at 4.06 Å and in half of the Ce1–Ce2 pairs at 4.10 Å. The spins form (1 1 −1) layers 3.0 to 3.3 Å apart, two up and two down.", "This is the lowest state found from 23 collinear starts. The list's distances and energies, per Ce, are from rougher runs with fewer k-points, on the structure relaxed from parallel spins. With the full k-points, and relaxed only where that promised a gain, this state lies 21 meV per Ce below parallel spins. Relaxing this order promised next to no gain, so its structure is the one to which the parallel start relaxed. The list leaves out further states, from −21 up."]}}